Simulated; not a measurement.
{"formula": "YCo4Ga", "space_group": "P6/mmm", "property": "relaxed structure and formation energy", "method": {"name": "r²SCAN", "program": "dft", "known_error": "On magnetic metals in our tests, it missed measured formation enthalpies by 0.08 eV per atom and volumes by 2% on average. Its competing phases and elements may have used any of our builds. Put on one zero, their energies agreed within 0.13 meV per atom in nine of ten, but about one magnetic run in fifty ended in another state."}, "notes": ["A learned potential took the relaxation's first steps, and DFT finished it. No distortion of lower symmetry was looked for, except any that an order of spins or orbitals brings, so the crystal may be unstable against one.", "The hull is built from a list of measured and predicted phases of these elements, in the same method. Most of those were relaxed by a learned potential and then loosely by DFT, which in a few left the potential's cell as it was.", "In our tests the cohesive energies of 22 transition metals missed by 0.4 eV per atom on average, and a compound carries its elements' errors in proportion.", "The states at the Fermi level are averaged over about 0.1 eV.", "A label such as Y1 counts that element's sites, in the structure's order.", "The formation energy is relative to hcp Y (ferromagnetic in r²SCAN, unlike the real metal; the moments lower that metal by about 40 meV per Y atom), ferromagnetic fcc Co (lower in r²SCAN than its usual form) and α-Ga.", "Our list of phases has no other structure of this formula, so none was compared.", "r²SCAN puts the magnetic metals Cr, Fe and Co too low in energy beside many of their compounds, so one that has been made can seem unstable, most of all where that element is among its competing phases. In our tests, the formation energies of CoSb, Co₂P, Zr₂Co, HfCo₂, FeGe, FeSi and Cr₃Si lay about 0.1 to 0.2 eV per atom above measured ones, but those of Pt's alloys with Cr or Fe (CrPt₃, FePt, FePt₃ and Fe₃Pt) lay about as far below.", "r²SCAN can give a metal moments that are too large, or that the real one lacks, and can choose the wrong order."], "structure": {"cell": {"a": 8.658, "c": 3.973}, "sites": [["Y", "1a", 0, 0, 0], ["Y", "2c", "1/3", "2/3", 0], ["Co", "6j", 0.3177, 0, 0], ["Co", "6m", 0.1635, 0.327, 0.5], ["Ga", "3g", 0.5, 0, 0.5]], "relaxed_in": "r²SCAN", "before_relaxation": {"source": "a guess, made by putting other elements into another crystal's structure, and relaxing or resizing it with learned potentials", "space_group": "P6/mmm", "cell": {"a": 8.662, "c": 3.985}, "sites": [["Y", "1a", 0, 0, 0], ["Y", "2c", "1/3", "2/3", 0], ["Co", "6j", 0.3189, 0, 0], ["Co", "6m", 0.1628, 0.3256, 0.5], ["Ga", "3g", 0.5, 0, 0.5]]}}, "values": {"formation_energy_eV_per_atom": -0.232, "energy_above_hull_meV_per_atom": 23, "cohesive_energy_eV_per_atom": 4.54, "band_gap_eV": 0.0, "states_at_fermi_level_per_eV_per_atom": 0.69, "unenhanced_sommerfeld_coefficient_mJ_per_K2_per_mol_of_atoms": 1.63, "density_g_per_cm3": 7.62, "volume_Å3_per_atom": 14.33, "magnetic_order": "antiferromagnetic", "kind_of_order_is_decided_in_this_method": true, "net_moment_μB_per_formula_unit": 0.0, "dimensions_of_bonding": 3, "is_polar": false, "nearest_neighbours_Å": {"Co–Co": 2.42, "Co–Ga": 2.52, "Y–Co": 2.75}, "neighbours": {"Y1": "18 Co (6 at 2.75 and 12 at 3.16 Å)", "Y2": "12 Co (6 at 2.96 and 6 at 3.23 Å) and 6 Ga at 3.19 Å", "Co1": "6 Co (4 at 2.42 and 2 at 2.75 Å), 2 Ga at 2.54 Å and 3 Y (1 at 2.75 and 2 at 2.96 Å)", "Co2": "6 Co (4 at 2.42 and 2 at 2.45 Å), 2 Ga at 2.52 Å and 4 Y (2 at 3.16 and 2 at 3.23 Å) [icosahedron]", "Ga": "8 Co (4 at 2.52 and 4 at 2.54 Å) and 4 Y at 3.19 Å [icosahedron]"}, "shortest_distances_of_other_pairs_Å": {"Y–Y": 3.97, "Ga–Ga": 3.97}, "lowest_mixture_of_other_formulas": [{"formula": "Co", "share_of_atoms": 0.667}, {"formula": "YGa", "space_group": "Cmcm", "share_of_atoms": 0.333, "formation_energy_eV_per_atom": -0.764, "structure_is_from": "the Materials Project"}], "energy_above_that_mixture_meV_per_atom": 23}, "measured": ["Measured on YCo4Ga (alloy, P6/mmm): saturation moment per atom 0.7167 μB (4 K, magnetisation to 9 T)."], "notes_on_the_results": {"notes": ["The relaxed crystal is itself among the listed phases, one built by analogy with a form of TbCo₄Ga."]}, "run_times": {"relaxation_and_ground_state": ["The learned potential PET-OMat, first guess at the structure, which DFT may not use (18 atoms): 12 s on 4 vCPUs (AMD EPYC).", "r²SCAN single point, 2 runs (18 atoms): 15 s (250 k-points, light settings) and 29 s (54 k-points, spin-polarised) on 4 vCPUs (Intel Xeon).", "r²SCAN single point, 14 runs (spin-polarised): from 13 s (18 atoms, 250 k-points, light settings) to 64 s (36 atoms, 234 k-points) on 16 vCPUs (AMD EPYC), summing to 7.3 min.", "r²SCAN relaxation, 3 runs (spin-polarised): from 25 s (18 atoms, 250 k-points, 6 steps) to 50 s (36 atoms, 80 k-points, 5 steps) on 16 vCPUs (AMD EPYC), summing to 1.9 min.", "r²SCAN single point (36 atoms, 5×5×5 k-mesh, spin-polarised, light settings): 14 min on 16 vCPUs (AMD EPYC).", "r²SCAN single point (18 atoms, 250 k-points, spin-polarised, light settings): 5.1 min on 32 vCPUs (AMD EPYC).", "r²SCAN single point, with its SCF unconverged (18 atoms, 250 k-points, spin-polarised, light settings): 8.3 min on 16 vCPUs (AMD EPYC).", "r²SCAN single point with band energies (36 atoms, 234 k-points, bands at 112 k-points, spin-polarised): 2.5 min on 16 vCPUs (AMD EPYC).", "Together these used 12 vCPU-hours."]}}